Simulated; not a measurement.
{"formula": "TiNb3O6", "space_group": "R-3", "property": "lattice thermal conductivity", "of": {"temperature_K": 300}, "method": {"name": "the phonons' Boltzmann equation with three-phonon, four-phonon and isotope scattering, and wave-like tunnelling between branches, on forces from r²SCAN+U", "program": "The DFT code, phono3py 4.13 and FourPhonon 1.3, with our own scripts for the force constants", "known_error": "In our test of r²SCAN near 300 K on 44 crystals that are bonded in three dimensions, it lay typically 13% above single crystals' measured values and 50% above polycrystals', and one in ten was off by a factor of 2."}, "notes": ["The crystal is taken as perfectly ordered, and any mixing of its elements on one kind of site, as in a solid solution, would usually lower the conductivity, and greatly if their masses differ widely.", "The conductivity is a mean over directions, for the perfect lattice as it is at 0 K, whether or not that survives to this temperature.", "The force constants were fitted to the forces in 70 randomly displaced supercells, with Born charges found by perturbation theory with r²SCAN+U.", "The strongest bonds set the cubic forces' share, which says little of a loosely held atom.", "The carriers' medians are weighted by the heat that each mode carries, and that of the free path needn't be the product of the other two. These medians follow whichever modes still carry the heat, so more scattering can raise them.", "Branches are counted from the lowest at each wavevector.", "The phonons' mesh has 441 wavevectors, and a listed mode's share of the heat is that of all its equivalent wavevectors together. The modes nearest Γ also stand for the longer waves that the mesh misses, so their shares, and those of the lowest frequencies, depend on the mesh.", "Tunnelling between branches is in the conductivity, and is left out of the shares of the heat and of the medians.", "The grains' walls are taken to scatter every phonon. The values by axis within one grain have the bulk crystal's tunnelling.", "An element's sites are numbered in the order in which the structure lists them.", "Wavevectors q are in the reciprocal axes of the conventional cell.", "The remaining notes are on the crystal's structure and ground state.", "In our tests on oxides, the gap in r²SCAN with a U missed measured ones by 0.5 eV on average, and was about as often too wide as too narrow."], "structure": {"cell": {"a": 7.934, "c": 14.419}, "sites": [["Ti", "6c", 0, 0, 0.2265], ["Nb", "18f", 0.0213, 0.2168, 0.4223], ["O", "18f", 0.027, 0.2062, 0.6733], ["O", "18f", 0.0771, 0.2376, 0.1665]], "relaxed_in": "r²SCAN+U (U = 1.4 eV on Ti)", "starting_structure": "a calculated one from the Materials Project"}, "values": {"conductivity_W_per_m_K": 12, "conductivity_by_axis_W_per_m_K": {"a": 12, "b": 12, "c": 14}, "isotopically_pure_conductivity_W_per_m_K": 12, "conductivity_in_100_nm_grains_W_per_m_K": 5.9, "conductivity_by_axis_within_one_100_nm_grain_W_per_m_K": {"a": 5.5, "b": 5.5, "c": 6.7}, "frequency_below_which_heat_is_carried_in_100_nm_grains_cm-1": {"50%": 82, "90%": 216}, "percent_of_heat_by_the_lowest_three_branches_in_100_nm_grains": 82, "lattice_thermal_diffusivity_mm2_per_s": 5.1, "isochoric_heat_capacity_MJ_per_m3_K": 2.41, "heat_carriers": {"median_free_path_nm": 110, "median_speed_km_per_s": 3.9, "median_lifetime_ps": 25, "percent_of_heat_capacity_that_carries_half_the_heat": 0.59}, "frequency_below_which_heat_is_carried_cm-1": {"50%": 64, "90%": 125}, "percent_of_heat_by_frequency_cm-1": {"0 to 25": 7, "25 to 50": 30, "50 to 75": 24, "75 to 100": 19, "100 to 125": 9, "125 to 150": 3, "150 to 175": 1, "175 to 200": 1, "200 to 225": 1, "over 225": 4}, "percent_of_heat_by_branch": {"1": 41, "2": 26, "3": 24, "4": 1, "5": 1, "6": 1, "7 to 60": 7}, "modes_that_carry_the_most_heat": [{"branch": 1, "at": "q = (1/7, 0, 0)", "equivalent_wavevectors": 6, "frequency_cm-1": 24, "speed_km_per_s": 4.0, "lifetime_ps": 150, "percent_of_heat": 7.1}, {"branch": 3, "at": "q = (1/7, 0, 0)", "equivalent_wavevectors": 6, "frequency_cm-1": 48, "speed_km_per_s": 7.0, "lifetime_ps": 47, "percent_of_heat": 6.8}, {"branch": 1, "at": "q = (0, 1/7, 1/3)", "equivalent_wavevectors": 6, "frequency_cm-1": 36, "speed_km_per_s": 3.7, "lifetime_ps": 110, "percent_of_heat": 4.2}, {"branch": 2, "at": "q = (1/7, 0, 0)", "equivalent_wavevectors": 6, "frequency_cm-1": 30, "speed_km_per_s": 4.8, "lifetime_ps": 49, "percent_of_heat": 3.3}, {"branch": 2, "at": "q = (1/7, 0, 1/3)", "equivalent_wavevectors": 6, "frequency_cm-1": 39, "speed_km_per_s": 4.2, "lifetime_ps": 62, "percent_of_heat": 3.2}, {"branch": 1, "at": "q = (1/7, 0, 1/3)", "equivalent_wavevectors": 6, "frequency_cm-1": 34, "speed_km_per_s": 3.5, "lifetime_ps": 89, "percent_of_heat": 3.1}, {"branch": 3, "at": "q = (0, 0, 1/3)", "equivalent_wavevectors": 2, "frequency_cm-1": 53, "speed_km_per_s": 6.7, "lifetime_ps": 50, "percent_of_heat": 2.8}, {"branch": 3, "at": "q = (0, 1/7, 1/3)", "equivalent_wavevectors": 6, "frequency_cm-1": 71, "speed_km_per_s": 6.6, "lifetime_ps": 22, "percent_of_heat": 2.7}], "heat_capacity_weighted_anharmonic_linewidth_percent_of_frequency": 1.1, "cubic_forces_at_classical_thermal_displacements_percent_of_harmonic": 13, "four_phonon_percent_of_heat_carrying_phonons_scattering": 2, "tunnelling_percent_of_conductivity": 3}, "ground_state": {"method": "r²SCAN+U", "program": "dft", "energy_above_hull_meV_per_atom": 0, "magnetic_order": "none"}, "notes_on_the_results": {"notes": ["The conductivity would be 2% higher without four-phonon scattering, and unchanged in the relaxation-time approximation.", "Our own correction for the longest sound waves, which phono3py's mesh samples poorly, gives 16% of the conductivity.", "Tunnelling isn't calculated again for the mean values without four-phonon scattering, with one isotope of each element and in grains, but is held at 0.31 W/(m K).", "By the fitted force constants, the lowest optical mode at Γ is 142 cm⁻¹, moving the atoms mostly perpendicular to c, with 67% of its kinetic energy on Nb and 32% on O (30% on O2); and the lowest mode of the waves that double the cell, at q = (1/2, 0, 1/2), is 66 cm⁻¹, moving the atoms mostly perpendicular to c, with 71% of its kinetic energy on Nb, 18% on O (10% on O1) and 11% on Ti.", "A separate calculation of its harmonic spectrum, by frozen waves, found no imaginary mode at its own wavevectors."]}, "run_times": {"this_property": ["Drawing of randomly displaced supercells: 3 s on 4 vCPUs (AMD EPYC).", "r²SCAN+U single point, 74 runs: from 12 s (60 atoms, 2×2×2 k-mesh) to 98 s (100 atoms, 2×2×2 k-mesh) on 16 vCPUs, summing to 33 min.", "r²SCAN+U DFPT permittivity and Born charges with their ground state (20 atoms, 80 k-points, 6×6×6 k-mesh for the field's response in a reduced basis): 7.1 min on 16 vCPUs (AMD EPYC).", "phono3py and FourPhonon, phonon Boltzmann transport with three-phonon scattering and randomly sampled four-phonon processes, after a fit of force constants to given forces (20 atoms, 441 three-phonon q-points): 6.4 min on 16 vCPUs (AMD EPYC).", "Together these used 13 vCPU-hours."]}}